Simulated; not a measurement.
{"formula": "RbHgSbCl6", "space_group": "P312", "property": "Bader charges", "method": {"name": "r²SCAN+rVV10, with Bader's analysis of the density", "program": "our DFT code", "known_error": "In our tests on over 100 crystals, our DFT code's and VASP's mean charges of an element differed by 0.01 e in the median, and by about 0.3 e at most, in perchlorates, where our DFT code's match a calculation with all the electrons."}, "notes": ["A Bader charge is not an oxidation state: in a salt it's usually smaller, and in an alloy it also counts how the atoms share the space.", "Our own script averages the atoms' charges, and gives any maximum of the density on a bond between two like atoms of a non-metal or metalloid to those atoms.", "The values leave out spin–orbit coupling.", "The remaining notes are on the crystal's structure and ground state.", "The gap of a halide in r²SCAN+rVV10 is typically 25 to 35% too narrow, by our tests."], "structure": {"cell": {"a": 6.952, "c": 6.894}, "sites": [["Rb", "1a", 0, 0, 0], ["Hg", "1d", "1/3", "2/3", 0.5], ["Sb", "1f", "2/3", "1/3", 0.5], ["Cl", "6l", 0.377, 0.0013, 0.2762]], "relaxed_in": "r²SCAN+rVV10", "starting_structure": "a calculated one from the Alexandria database"}, "values": {"mean_charges_e": {"Rb": 0.88, "Hg": 0.98, "Sb": 1.71, "Cl": -0.59}, "mean_basin_volumes_Å3": {"Rb": 29.2, "Hg": 19.9, "Sb": 18.8, "Cl": 34.5}}, "ground_state": {"method": "r²SCAN+rVV10", "program": "our DFT code", "energy_above_hull_meV_per_atom": 61, "magnetic_order": "none"}, "notes_on_the_results": {"notes": ["The basins leave out 5% of the cell, where the density is under 0.001 electrons per bohr³."]}, "run_times": {"this_property": ["Our DFT code, r²SCAN+rVV10 single point with Bader charges (9 atoms, 150 k-points): 33 s on 4 vCPUs (Intel Xeon)."]}}